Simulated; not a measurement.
{"formula": "Sr2Y4Cu2Fe2O13", "space_group": "C2/c", "property": "relaxed structure and formation energy", "method": {"name": "r²SCAN+U (U = 3 eV on Cu and 2.5 eV on Fe)", "program": "dft", "known_error": "On oxides, oxysalts and halides of mono- and divalent Cu in our tests, each left out of the fit of its elements' energies, it missed measured formation enthalpies by 0.02 eV per atom on average. Its competing phases and elements may have used any of our builds. Put on one zero, their energies agreed within 0.13 meV per atom in nine of ten, but about one magnetic run in fifty ended in another state."}, "notes": ["A learned potential took the relaxation's first steps, and DFT finished it. No distortion of lower symmetry was looked for, except any that an order of spins or orbitals brings, so the crystal may be unstable against one.", "The hull is built from a list of measured and predicted phases of these elements, in the same method. Most of those were relaxed by a learned potential and then loosely by DFT, which in a few left the potential's cell as it was.", "The energies of the metals with a U, and of O₂, F₂ and Cl₂, each have a shift that is fitted to measured formation enthalpies.", "A label such as Y1 counts that element's sites, in the structure's order.", "The relaxed crystal is itself among the listed phases, one from the Materials Project.", "In our tests on ten oxides and oxychlorides of divalent Cu, the gap in r²SCAN with a U missed measured ones by 0.4 eV on average, and was from 1.0 too narrow to 0.4 too wide.", "r²SCAN+U can choose the wrong magnetic order, or give one to a crystal that really has none.", "Where Cu is beyond divalent, the gap and the moments can be false: r²SCAN with a U gave both to LaCuO₃, whose films are paramagnetic metals (Wang et al., arXiv:2504.07369, 2025)."], "caution": "Some of these results are doubtful; see the notes after them.", "values": {"formation_energy_eV_per_atom": -2.806, "energy_above_hull_meV_per_atom": 3, "band_gap_eV": 1.44, "gap_is_direct": false, "least_direct_gap_eV": 1.57, "density_g_per_cm3": 5.52, "volume_Å3_per_atom": 12.78, "magnetic_order": "antiferromagnetic", "kind_of_order_is_decided_in_this_method": true, "net_moment_μB_per_formula_unit": 0.0, "dimensions_of_bonding": 3, "is_polar": false, "nearest_neighbours_Å": {"Fe–O": 1.85, "Cu–O": 1.97, "Y–O": 2.25, "Sr–O": 2.66}, "neighbours": {"Sr": "10 O at 2.66 to 2.90 Å", "Y1 and Y2": "7 O at 2.25 to 2.45 Å", "Cu": "5 O at 1.97 to 2.16 Å [distorted CuO₅ square pyramid]", "Fe": "5 O at 1.85 to 2.00 Å", "O1 and O2": "4 Y at 2.25 to 2.31 Å", "O3": "1 Fe at 1.94 Å, 1 Cu at 1.97 Å (Fe–O–Cu 122°) and 2 Y at 2.30 and 2.31 Å", "O4, O5 and O6": "1 Fe at 1.96 to 2.00 Å, 1 Cu at 1.97 to 2.00 Å (Fe–O–Cu 167 to 172°), 2 Y at 2.35 to 2.45 Å and 2 Sr at 2.78 to 2.90 Å", "O7": "1 Fe at 1.85 Å, 1 Cu at 2.16 Å (Fe–O–Cu 172°) and 4 Sr (2 at 2.66, 1 at 2.76 and 1 at 2.79 Å)"}, "shortest_distances_of_other_pairs_Å": {"Y–Cu": 3.08, "Y–Fe": 3.21, "Sr–Fe": 3.27, "Sr–Cu": 3.39, "Cu–Fe": 3.43, "Y–Y": 3.49, "Sr–Sr": 3.64, "Sr–Y": 3.73}, "lowest_mixture_of_other_formulas": [{"formula": "Y2O3", "space_group": "Ia-3", "share_of_atoms": 0.435, "formation_energy_eV_per_atom": -3.96, "structure_is_from": "the Materials Project"}, {"formula": "Sr2Fe2O5", "space_group": "Ima2", "share_of_atoms": 0.391, "formation_energy_eV_per_atom": -2.415}, {"formula": "CuO", "space_group": "C2/c", "share_of_atoms": 0.174, "formation_energy_eV_per_atom": -0.813, "structure_is_from": "the Materials Project"}], "energy_above_that_mixture_meV_per_atom": 3}, "structure": {"cell": {"a": 22.833, "b": 5.415, "c": 10.721, "beta": 117.48}, "sites": [["Sr", "8f", 0.2497, 0.0433, 0.3659], ["Y", "8f", 0.0659, 0.039, 0.1766], ["Y", "8f", 0.0659, 0.4553, 0.4537], ["Cu", "8f", 0.147, 0.0344, 0.0133], ["Fe", "8f", 0.1556, 0.4673, 0.7888], ["O", "4e", 0, 0.2476, 0.25], ["O", "8f", 0.0001, 0.2503, 0.5275], ["O", "8f", 0.1048, 0.2589, 0.8509], ["O", "8f", 0.1406, 0.2959, 0.1383], ["O", "8f", 0.1432, 0.2085, 0.646], ["O", "8f", 0.1442, 0.2471, 0.3926], ["O", "8f", 0.2465, 0.4447, 0.8877]], "relaxed_in": "r²SCAN+U (U = 3 eV on Cu and 2.5 eV on Fe)", "before_relaxation": {"source": "a calculated one from the Materials Project", "space_group": "C2/c", "cell": {"a": 23.111, "b": 5.457, "c": 10.799, "beta": 117.29}, "sites": [["Sr", "8f", 0.2499, 0.043, 0.366], ["Y", "8f", 0.0656, 0.0402, 0.176], ["Y", "8f", 0.0659, 0.4557, 0.4541], ["Cu", "8f", 0.1474, 0.0333, 0.014], ["Fe", "8f", 0.1557, 0.4655, 0.7897], ["O", "4e", 0, 0.2501, 0.25], ["O", "8f", 0.0001, 0.2502, 0.5278], ["O", "8f", 0.1045, 0.2564, 0.8512], ["O", "8f", 0.1409, 0.2964, 0.1396], ["O", "8f", 0.1427, 0.2083, 0.6467], ["O", "8f", 0.1444, 0.2516, 0.3942], ["O", "8f", 0.2462, 0.4441, 0.8871]]}}, "notes_on_the_results": {"notes": ["Through its 10 O, Sr shares faces with 3 Sr, 2 Y, 2 Cu and 2 Fe, edges with 1 Sr, 2 Cu and 2 Fe, and corners with 4 Sr and 6 Y. Through its 7 O, each Y shares a face with 1 Sr, edges with 5 Y, 2 Cu and 2 Fe, and corners with 3 Sr and 3 Y. Through its 5 O, Cu shares faces with 2 Sr, edges with 2 Sr and 4 Y, and corners with 5 Fe. Through its 5 O, Fe shares faces with 2 Sr, edges with 2 Sr and 4 Y, and corners with 5 Cu.", "The formation energy is relative to fcc Sr (ferromagnetic in r²SCAN, unlike the real metal; the moments lower that metal by about 8 meV per Sr atom), hcp Y (ferromagnetic in r²SCAN, unlike the real metal; the moments lower that metal by about 40 meV per Y atom), Cu's fitted energy, Fe's fitted energy and O₂'s fitted energy.", "Occupations of the d shells' natural orbitals, out of 1 for each spin, with U = 3 eV on Cu and 2.5 eV on Fe: Cu, majority 1.00 × 2, 0.99 × 2, 0.98 and minority 1.00 × 3, 0.98, 0.41; Fe, majority 1.00 × 2, 0.99 × 2, 0.98 and minority 0.28, 0.25, 0.19, 0.14, 0.10.", "The electrons with a U may settle in several states, and this is the lowest that a search found in this cell.", "The band gap is indirect, from Γ to the zone-boundary point k = (0.5, 0.5, 0). The least direct gap lies at the zone-boundary point k = (0.5, 0.5, 0). Here k is in the reciprocal axes of the conventional cell."]}, "run_times": {"relaxation_and_ground_state": ["The learned potential PET-OMat, first guess at the structure, which DFT may not use (46 atoms): 17 s on 4 vCPUs (AMD EPYC).", "r²SCAN+U single point, 34 runs: from 13 s (46 atoms, 24 k-points, light settings) to 2.4 min (92 atoms, 18 k-points, spin-polarised, light settings) on 16 vCPUs (Intel Xeon), summing to 37 min.", "r²SCAN+U search for the lowest filling of the orbitals, 2 runs (46 atoms, 6 k-points, spin-polarised, light settings): 2.0 to 3.9 min each on 4 vCPUs (Intel Xeon).", "r²SCAN+U search for the lowest filling of the orbitals (46 atoms, 9 k-points, spin-polarised, light settings): 1.8 min on 16 vCPUs (Intel Xeon).", "r²SCAN+U relaxation, 4 runs (46 atoms, spin-polarised): from 53 s (20 k-points, 5 steps) to 2.1 min (40 k-points, 7 steps) on 16 vCPUs (Intel Xeon), summing to 6.6 min.", "r²SCAN+U single point (46 atoms, 20 k-points, spin-polarised): 10 min on 16 vCPUs (Intel Xeon).", "r²SCAN+U single point with band energies, 2 runs (46 atoms, 64 k-points, spin-polarised): 2.4 min (bands at 30 k-points) and 3.9 min (bands at 49 k-points) on 16 vCPUs (Intel Xeon).", "Together these used 17 vCPU-hours."]}}